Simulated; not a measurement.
{"formula": "Co5NiAl6", "space_group": "Cmmm", "property": "relaxed structure and formation energy", "method": {"name": "r²SCAN", "program": "dft", "known_error": "On magnetic metals in our tests, it missed measured formation enthalpies by 0.08 eV per atom and volumes by 2% on average. Its competing phases and elements may have used any of our builds. Put on one zero, their energies agreed within 0.13 meV per atom in nine of ten, but about one magnetic run in fifty ended in another state."}, "notes": ["A learned potential took the relaxation's first steps, and DFT finished it. No distortion of lower symmetry was looked for, except any that an order of spins or orbitals brings, so the crystal may be unstable against one.", "The hull is built from a list of measured and predicted phases of these elements, in the same method. Most of those were relaxed by a learned potential and then loosely by DFT, which in a few left the potential's cell as it was.", "In our tests the cohesive energies of 22 transition metals missed by 0.4 eV per atom on average, and a compound carries its elements' errors in proportion.", "The states at the Fermi level are averaged over about 0.1 eV.", "A label such as Co1 counts that element's sites, in the structure's order.", "The formation energy is relative to ferromagnetic fcc Co (lower in r²SCAN than its usual form), ferromagnetic fcc Ni and fcc Al.", "Our list of phases has no other structure of this formula, so none was compared.", "r²SCAN puts the magnetic metals Cr, Fe and Co too low in energy beside many of their compounds, so one that has been made can seem unstable, most of all where that element is among its competing phases. In our tests, the formation energies of CoSb, Co₂P, Zr₂Co, HfCo₂, FeGe, FeSi and Cr₃Si lay about 0.1 to 0.2 eV per atom above measured ones, but those of Pt's alloys with Cr or Fe (CrPt₃, FePt, FePt₃ and Fe₃Pt) lay about as far below.", "r²SCAN can give a metal moments that are too large, or that the real one lacks, and can choose the wrong order."], "structure": {"cell": {"a": 4.046, "b": 12.139, "c": 5.62}, "sites": [["Co", "2a", 0, 0, 0], ["Co", "4i", 0, 0.3339, 0], ["Co", "4j", 0, 0.3351, 0.5], ["Ni", "2d", 0, 0, 0.5], ["Al", "4l", 0, 0.5, 0.2459], ["Al", "8n", 0, 0.1681, 0.2477]], "relaxed_in": "r²SCAN", "before_relaxation": {"source": "a calculated one from the Alexandria database", "space_group": "Cmmm", "cell": {"a": 4.044, "b": 12.145, "c": 5.726}, "sites": [["Co", "2a", 0, 0, 0], ["Co", "4i", 0, 0.3343, 0], ["Co", "4j", 0, 0.3342, 0.5], ["Ni", "2d", 0, 0, 0.5], ["Al", "4l", 0, 0.5, 0.2477], ["Al", "8n", 0, 0.1679, 0.249]]}}, "values": {"formation_energy_eV_per_atom": -0.562, "energy_above_hull_meV_per_atom": 1, "cohesive_energy_eV_per_atom": 4.71, "band_gap_eV": 0.0, "states_at_fermi_level_per_eV_per_atom": 0.23, "unenhanced_sommerfeld_coefficient_mJ_per_K2_per_mol_of_atoms": 0.55, "density_g_per_cm3": 6.2, "volume_Å3_per_atom": 11.5, "magnetic_order": "ferrimagnetic", "kind_of_order_is_decided_in_this_method": true, "net_moment_μB_per_formula_unit": 0.07, "dimensions_of_bonding": 3, "is_polar": false, "nearest_neighbours_Å": {"Co–Al": 2.44, "Ni–Al": 2.48}, "neighbours": {"Co1": "8 Al (4 at 2.45 and 4 at 2.47 Å), 2 Ni at 2.81 Å and 4 Co at 2.86 Å", "Co2": "8 Al (2 at 2.44, 2 at 2.45 and 4 at 2.46 Å) and 6 Co (2 at 2.81, 2 at 2.86 and 2 at 2.87 Å)", "Co3": "8 Al (2 at 2.46 and 6 at 2.47 Å), 4 Co (2 at 2.81 and 2 at 2.89 Å) and 2 Ni at 2.85 Å", "Ni": "8 Al at 2.48 Å and 6 Co (2 at 2.81 and 4 at 2.85 Å)", "Al1": "6 Co (2 at 2.44, 2 at 2.45 and 2 at 2.46 Å), 2 Ni at 2.48 Å and 6 Al (1 at 2.76, 1 at 2.86 and 4 at 2.87 Å)", "Al2": "7 Co (1 at 2.45, 2 at 2.46 and 4 at 2.47 Å), 1 Ni at 2.48 Å and 6 Al (1 at 2.78, 3 at 2.84 and 2 at 2.87 Å)"}, "lowest_mixture_of_other_formulas": [{"formula": "CoAl", "space_group": "Pm-3m", "share_of_atoms": 0.667, "formation_energy_eV_per_atom": -0.537, "structure_is_from": "the Materials Project"}, {"formula": "CoNiAl2", "space_group": "Fm-3m", "share_of_atoms": 0.333, "formation_energy_eV_per_atom": -0.613, "structure_is_by_analogy": true}], "energy_above_that_mixture_meV_per_atom": 1}, "notes_on_the_results": {"notes": ["The relaxed crystal is itself among the listed phases, one from Alexandria."]}, "run_times": {"relaxation_and_ground_state": ["The learned potential PET-OMat, first guess at the structure, which DFT may not use (12 atoms): 7 s on 4 vCPUs (AMD EPYC).", "r²SCAN single point, 10 runs (12 atoms): from 11 s (216 k-points, light settings) to 39 s (216 k-points, spin-polarised, light settings) on 4 vCPUs (AMD EPYC), summing to 3.7 min.", "r²SCAN single point, 16 runs (spin-polarised): from 12 s (12 atoms, 576 k-points) to 34 s (24 atoms, 150 k-points, light settings) on 16 vCPUs (AMD EPYC), summing to 4.8 min.", "r²SCAN relaxation, 5 runs (spin-polarised): from 13 s (12 atoms, 270 k-points, 5 steps) to 41 s (24 atoms, 162 k-points, 6 steps) on 16 vCPUs (AMD EPYC), summing to 2.0 min.", "r²SCAN single point, 2 runs (12 atoms, spin-polarised, light settings): 75 s (300 k-points) and 79 s (288 k-points) on 4 vCPUs (AMD EPYC).", "r²SCAN single point, 5 runs (spin-polarised): from 2.2 min to 5.5 min (both of those: 12 atoms, 576 k-points) on 16 vCPUs (AMD EPYC), summing to 17 min.", "r²SCAN relaxation (12 atoms, 270 k-points, spin-polarised, 5 steps): 3.7 min on 16 vCPUs (AMD EPYC).", "r²SCAN relaxation (24 atoms, 150 k-points, spin-polarised, 5 steps): 4.7 min on 32 vCPUs (AMD EPYC).", "r²SCAN single point with band energies (12 atoms, 576 k-points, bands at 261 k-points, spin-polarised): 19 s on 16 vCPUs (AMD EPYC).", "Together these used 10 vCPU-hours."]}}